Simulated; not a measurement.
{"material": "amorphous C₈₄Si₉O₇ at 2.307 g/cm³", "family": "covalent amorphous films", "design": {"base": "C", "second": "O", "second_percent": 7, "third": "Si", "third_percent": 9, "fourth": null, "fourth_percent": 0, "packing": 73}, "nominal_atomic_percent": {"C": 84.0, "O": 7.0, "Si": 9.0}, "method": "One cell of this glass, which learned potentials quenched from the melt and DFT then relaxed. One cell's values scatter about the glass's. Springs hindered gas molecules from forming while it was hot, and O from bonding to C or H. The density is an input. So fast a quench leaves far more dangling bonds than a real film has, and the composition may really crystallise or unmix. VASP then calculated the cells in r²SCAN+rVV10 at one k-point, without spin. A cell counts as relaxed if no force is over 0.15 eV/Å. A learned potential proposes how the ions follow a strain or a field, and directions in which it slides are pinned. That can leave one cell's modulus a fifth too high. The moduli are Voigt's averages, an upper bound. Neighbours are counted within 0.4 Å of the sum of their covalent radii but not across four-membered rings, and their means are over the atoms other than hydrogen. The mean bond length averages each kind of bond's median, and leaves out bonds to hydrogen. The formation energy is from the elements' crystals and molecules, whose runs had their own cutoff and k-meshes, with no correction. The electrons' responses are plain r²SCAN's. The spectrum is of independent electrons on a finer mesh, with the empty bands raised by HSE06's shift. The index is at 633 nm, from ε∞ in a finite field, with that spectrum's dispersion. A defect's absorption can pull a cell's index below √ε∞.", "check_against_measurements": {"summary": "Against measurements on deposited films, at their measured densities, this method's mean error, and its root-mean-square error in a change, were: Young's modulus 15% high and 31% (9 cases, and 4 with no value); index 31% high and 76% (10 cases, and 7 with no value); dielectric constant κ 4% low and 23% (13 cases, and 1 with no value). Over amorphous materials of all sorts, they were 1% high and 2% for 50 bond lengths, and 1% high and 13% for 53 coordination numbers. The index did no better than predicting no change. No formation energy or thermal conductivity was compared.", "properties": {"Young's modulus": {"bar": "missed, with an error in a change of 31%, against a bar of 22% and 143% for predicting no change", "least_change_taken_as_resolved": "37%"}, "dielectric constant κ": {"bar": "missed, with an error in a change of 23%, against a bar of 15% and 40% for predicting no change", "least_change_taken_as_resolved": "27%"}, "mean bond length": {"bar": "missed, with an error in a change of 2.7% among films, against a bar of 2% and 22% for predicting no change", "least_change_taken_as_resolved": "4%"}, "mean coordination number": {"bar": "missed, with an error in a change of 13% (15% among films), against a bar of 10% and 69% for predicting no change", "least_change_taken_as_resolved": "17%"}}, "failed": {"refractive index": "an error in a change of 76%, against a bar of 3.5% and 18% for predicting no change"}}, "atoms_in_the_cell": {"C": 84, "O": 7, "Si": 9}, "density_g_per_cm3": 2.307, "youngs_modulus_gpa": 211.017, "mean_coordination": 3.08, "mean_bond_length_angstrom": 1.523, "formation_energy_ev_per_atom": 0.274, "pressure_gpa": -3.453, "bulk_modulus_gpa": 132.78, "shear_modulus_gpa": 85.423, "failures": [], "structure_from_the_learned_potential": {"cubic_cell_side_angstrom": 9.962, "positions_angstrom": {"C": [[4.071, 7.501, 1.416], [8.644, 1.297, 8.323], [5.412, 0.987, 7.493], [6.226, 5.57, 6.935], [4.823, 2.244, 5.55], [7.322, 8.355, 3.391], [9.729, 2.251, 6.172], [7.513, 1.337, 2.717], [4.239, 4.58, 6.374], [2.833, 0.996, 9.287], [1.004, 6.891, 4.325], [4.506, 6.858, 2.484], [0.33, 3.723, 6.084], [1.815, 3.61, 6.617], [9.195, 5.287, 8.05], [3.01, 2.47, 8.733], [0.893, 1.416, 4.106], [7.293, 8.822, 2.005], [9.133, 4.421, 6.921], [3.301, 9.954, 1.716], [9.94, 8.418, 2.961], [9.652, 1.986, 7.658], [7.967, 3.906, 3.565], [6.881, 6.356, 7.908], [2.034, 9.262, 4.861], [4.857, 5.848, 6.499], [2.827, 2.384, 1.186], [7.353, 9.386, 4.335], [5.583, 8.548, 7.587], [2.62, 2.732, 2.53], [9.389, 2.354, 0.538], [8.738, 6.264, 3.731], [2.86, 4.479, 6.129], [1.203, 0.014, 5.999], [7.768, 9.889, 5.705], [3.407, 1.9, 3.429], [1.473, 9.765, 7.458], [5.213, 3.457, 6.473], [0.616, 1.261, 5.408], [6.729, 9.689, 9.335], [3.156, 0.418, 3.282], [1.62, 0.181, 3.583], [2.518, 3.195, 0.061], [4.893, 0.943, 6.166], [7.402, 0.287, 1.675], [3.135, 1.051, 0.779], [4.272, 2.586, 4.289], [2.383, 5.589, 5.465], [0.48, 2.937, 9.729], [8.075, 6.035, 8.556], [1.228, 5.564, 4.729], [3.267, 8.662, 1.165], [2.024, 7.767, 4.859], [7.233, 7.859, 0.916], [1.92, 2.872, 7.76], [6.696, 4.465, 3.712], [6.435, 5.88, 3.673], [6.081, 7.493, 8.568], [0.75, 9.351, 2.746], [7.457, 0.609, 0.288], [9.338, 2.777, 1.903], [8.201, 2.665, 2.718], [7.598, 1.303, 5.317], [0.316, 9.252, 7.046], [4.213, 7.089, 6.144], [5.009, 5.963, 3.277], [2.185, 9.888, 8.701], [9.833, 7.192, 3.61], [1.404, 4.083, 0.093], [4.451, 9.625, 5.64], [0.361, 4.387, 4.501], [8.452, 1.485, 9.724], [0.68, 2.539, 8.398], [7.892, 3.712, 6.468], [5.915, 9.833, 8.127], [7.453, 6.84, 3.612], [6.777, 8.325, 9.647], [6.569, 4.208, 6.602], [7.289, 0.828, 3.957], [8.253, 2.468, 5.842], [2.956, 6.925, 5.516], [9.001, 4.853, 3.924], [4.776, 8.423, 6.433], [3.467, 9.631, 4.578]], "O": [[7.015, 4.945, 0.89], [9.443, 5.751, 0.874], [1.054, 7.202, 9.592], [4.645, 5.206, 9.71], [3.327, 7.298, 8.748], [5.885, 3.006, 9.381], [5.022, 3.526, 1.779]], "Si": [[8.466, 9.639, 7.38], [0.53, 5.628, 9.561], [4.577, 6.814, 9.623], [4.916, 2.577, 8.167], [4.976, 4.037, 3.33], [7.956, 6.202, 0.455], [5.676, 4.189, 0.487], [0.862, 3.02, 3.12], [2.298, 8.266, 9.583]]}}, "structure_relaxed_by_dft": {"cubic_cell_side_angstrom": 9.962, "positions_angstrom": {"C": [[4.036, 7.467, 1.402], [8.752, 1.199, 8.359], [5.431, 1.014, 7.486], [6.221, 5.587, 6.914], [4.83, 2.263, 5.544], [7.284, 8.335, 3.4], [9.769, 2.222, 6.211], [7.52, 1.326, 2.749], [4.242, 4.598, 6.369], [2.865, 1.036, 9.284], [1.004, 6.898, 4.295], [4.44, 6.792, 2.452], [0.33, 3.719, 6.111], [1.821, 3.637, 6.634], [9.168, 5.275, 8.048], [3.049, 2.537, 8.746], [0.894, 1.412, 4.096], [7.241, 8.819, 2.014], [9.13, 4.404, 6.938], [3.299, 9.943, 1.691], [9.906, 8.386, 2.9], [9.727, 1.945, 7.699], [7.947, 3.901, 3.588], [6.873, 6.394, 7.908], [2.042, 9.26, 4.828], [4.859, 5.87, 6.487], [2.744, 2.358, 1.201], [7.363, 9.351, 4.354], [5.582, 8.578, 7.581], [2.61, 2.758, 2.537], [9.395, 2.348, 0.571], [8.699, 6.262, 3.756], [2.859, 4.492, 6.137], [1.229, 9.954, 5.968], [7.809, 9.82, 5.735], [3.407, 1.897, 3.422], [1.52, 9.748, 7.441], [5.224, 3.485, 6.446], [0.634, 1.247, 5.405], [6.692, 9.716, 9.361], [3.176, 0.432, 3.233], [1.603, 0.183, 3.562], [2.508, 3.225, 0.074], [4.92, 0.968, 6.146], [7.377, 0.287, 1.693], [3.102, 1.06, 0.767], [4.249, 2.581, 4.297], [2.378, 5.608, 5.462], [0.501, 2.947, 9.795], [8.043, 6.031, 8.561], [1.206, 5.574, 4.749], [3.244, 8.658, 1.146], [2.046, 7.771, 4.776], [7.239, 7.867, 0.92], [1.939, 2.918, 7.793], [6.665, 4.45, 3.7], [6.391, 5.86, 3.658], [6.061, 7.521, 8.563], [0.716, 9.334, 2.773], [7.438, 0.619, 0.308], [9.336, 2.761, 1.943], [8.194, 2.651, 2.754], [7.635, 1.225, 5.365], [0.4, 9.17, 7.002], [4.198, 7.124, 6.15], [4.968, 5.91, 3.252], [2.214, 9.932, 8.667], [9.802, 7.183, 3.616], [1.424, 4.144, 0.109], [4.438, 9.658, 5.629], [0.33, 4.405, 4.541], [8.49, 1.459, 9.742], [0.697, 2.596, 8.447], [7.888, 3.671, 6.485], [5.913, 9.86, 8.122], [7.405, 6.828, 3.606], [6.761, 8.347, 9.646], [6.557, 4.214, 6.601], [7.306, 0.805, 4.004], [8.251, 2.417, 5.935], [2.967, 6.934, 5.472], [8.963, 4.858, 3.97], [4.73, 8.445, 6.45], [3.473, 9.663, 4.563]], "O": [[7.05, 4.943, 0.908], [9.479, 5.798, 0.863], [1.004, 7.263, 9.496], [4.69, 5.218, 9.717], [3.309, 7.29, 8.728], [5.954, 3.048, 9.328], [5.078, 3.456, 1.745]], "Si": [[8.59, 9.514, 7.369], [0.534, 5.664, 9.51], [4.562, 6.827, 9.624], [4.937, 2.608, 8.152], [4.918, 3.992, 3.293], [7.971, 6.218, 0.478], [5.714, 4.186, 0.479], [0.873, 3.049, 3.144], [2.278, 8.294, 9.531]]}}, "run_times": ["melt and quenches on learned NEPs in LAMMPS, and an anneal on PET-MAD-S 1.6, 6 runs (100 atoms): 5,041 to 6,929 s each on 4 vCPUs (AMD EPYC).", "r²SCAN+rVV10 relaxation in VASP, 4 runs (100 atoms): 382 to 735 s each on 16 vCPUs (AMD EPYC, Intel Xeon).", "a step, with no result, 2 runs: 64 to 80 s each on 16 vCPUs (AMD EPYC, Intel Xeon).", "r²SCAN+rVV10 elastic constants in VASP, 4 runs (100 atoms): 470 to 649 s each on 16 vCPUs (AMD EPYC, Intel Xeon).", "HSE06 levels in VASP, 2 runs (100 atoms): 58 to 94 s each on 16 vCPUs (Intel Xeon).", "r²SCAN optical spectrum in VASP, 2 runs (100 atoms): 230 to 276 s each on 16 vCPUs (Intel Xeon)."]}